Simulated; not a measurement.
{"formula": "CrSbO4", "space_group": "Cmmm", "property": "magnetocrystalline anisotropy and orbital moments", "method": {"name": "r²SCAN with spin–orbit coupling, in the projected form, by second variation", "program": "dft", "known_error": "On insulators with first-row d³ or high-spin d⁵ ions in our tests, it missed the measured anisotropy by up to 0.35 meV per magnetic atom. On eight of those in the DFT code, second variation missed by up to 0.13 meV, which was half of that crystal's measured value, and gave the wrong sign for one with a tiny anisotropy. r²SCAN has no unique form for spins that can tilt. On 60 random magnets with small cells, in the DFT code but with older PAW data and coarser k-meshes, the spin–orbit part in its multicollinear form, which we trust less, differed from the projected form's by a median of 21%, and had the other sign for 6. In the projected form, second variation came within 10% of self-consistent runs for 56 of the 58 of those that had both."}, "notes": ["These values belong to the calculated collinear order, which may well not be the real one, and another order would have others.", "Spin–orbit coupling is added to the collinear state by second variation. In r²SCAN the spin moments within atomic spheres are Cr ±2.42 μB. This calculation leaves out the U, so its moments and gap differ from the ground state's. Without spin–orbit coupling, and on a rough k-mesh, the gap is about 1.5 eV.", "The anisotropy is for 0 K, and includes the dipolar energy. We haven't tested the orbital moments against measurements.", "The remaining notes are on the crystal's structure and ground state.", "In our tests on oxides, the gap in r²SCAN with a U missed measured ones by 0.5 eV on average, and was about as often too wide as too narrow.", "r²SCAN+U can choose the wrong magnetic order, or give one to a crystal that really has none."], "structure": {"cell": {"a": 6.391, "b": 6.563, "c": 3.09}, "sites": [["Cr", "2a", 0, 0, 0], ["Sb", "2c", 0.5, 0, 0.5], ["O", "4h", 0.1948, 0, 0.5], ["O", "4i", 0, 0.3049, 0]], "relaxed_in": "r²SCAN+U (U = 1 eV on Cr)", "starting_structure": "a calculated one from the Materials Project"}, "values": {"anisotropy_constant_MJ_per_m3": 0.097, "anisotropy_energy_meV_per_magnetic_atom": 0.039, "easy_axis": "c", "hard_axis": "[1 −0.86 0]", "direction_is_clear_of_the_known_error": false, "orbital_moments_μB": {"spins along c": {"Cr": -0.027}, "spins along [0.91 1 0]": {"Cr": -0.026}}}, "ground_state": {"method": "r²SCAN+U", "program": "dft", "energy_above_hull_meV_per_atom": 10, "magnetic_order": "antiferromagnetic"}, "notes_on_the_results": {"notes": ["In the calculated order, spins are parallel out to 3.09 Å, and opposed in half of the Cr–Cr pairs at 4.58 Å and in half at 5.53 Å. The real crystal's pattern can be another.", "The easiest direction comes out as c. Spins along [0.91 1 0] cost 0.0392 meV per magnetic atom more, and along [1 −0.86 0], the hardest, 0.0942. The barrier between the first two is K = 0.097 MJ/m³. K is less than semilocal functionals usually miss by in an insulator, so which direction is easier isn't settled. The order has less symmetry than the crystal, and this is for the domain whose spins are reversed by the shortest step along [1 −1 0] and kept by that along [110].", "In meV per magnetic atom, the energy along [0.91 1 0] less that along c is made of +0.0063 from spin–orbit coupling in second variation and +0.0330 from the dipolar fields between the atoms (without a sample's shape). Half the change in each element's spin–orbit energy is Cr −0.0083, Sb +0.0164, O −0.0014. That splits what two elements cause together equally between them, and would add up to the first part if second order were exact.", "Orbital moments are means over a site's atoms, projected on orthogonalised (Löwdin) atomic orbitals, in second variation, and positive where parallel to the atom's spin.", "The dipolar part is summed over the spin density of the run without spin–orbit coupling. It leaves out each atom's field on itself, taking an atom to be all the points that lie nearest to it. With touching spheres as the atoms, it would be +0.0274 meV per magnetic atom, in place of +0.0330.", "In its projected form, r²SCAN sees the spin density only along the direction that is being tested, so a tilt of the spins away from that direction has no exchange field.", "The finest k-mesh has 576 points, with a smearing of 0.05 eV. The directions are compared by their free energies at that smearing. The PAW data and the cutoff, of 594 eV, are the defaults of the DFT code.", "The remaining notes are on the crystal's structure and ground state.", "The crystal lies 10 meV per atom above another structure of this formula, one built by analogy with a form of VSbO₄, in space group I4_1md."]}, "run_times": {"this_property": ["r²SCAN single point (12 atoms, 72 k-points, spin-polarised): 17 s on 4 vCPUs (Intel Xeon).", "NumPy and SciPy, dipolar sum over the spin density: 9 s on 4 vCPUs (Intel Xeon).", "r²SCAN single point with force-theorem magnetic anisotropy, continued from the converged state (12 atoms, 72 k-points, 576-point k-mesh for the non-self-consistent bands, spin-polarised): 3.0 min on 4 vCPUs (Intel Xeon).", "Together these used 14 vCPU-minutes."]}}